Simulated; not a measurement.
{"formula": "Sr2Ir12Si7", "space_group": "P-6", "property": "relaxed structure and formation energy", "method": {"name": "r²SCAN", "program": "our DFT code", "known_error": "On alloys and other crystals with few anions or none in our tests, it missed measured formation enthalpies by 0.05 eV per atom and volumes by 1.5% on average. Its competing phases and elements may have used any of our builds. Put on one zero, their energies agreed within 0.13 meV per atom in nine of ten, but about one magnetic run in fifty ended in another state."}, "notes": ["A learned potential took the relaxation's first steps, and DFT finished it. No distortion of lower symmetry was looked for, except any that an order of spins or orbitals brings, so the crystal may be unstable against one.", "The values with spin–orbit coupling rest on a further run, with no atom moved. All the others leave it out. In our tests on six compounds, our DFT code and VASP differed by 0.01 eV per atom on average in the coupling's effect on the formation energy.", "The hull is built from a list of measured and predicted phases of these elements, in the same method. Most of those were relaxed by a learned potential and then loosely by DFT, which in a few left the potential's cell as it was.", "In our tests the cohesive energies of 22 transition metals missed by 0.4 eV per atom on average, and a compound carries its elements' errors in proportion.", "The states at the Fermi level are averaged over about 0.1 eV.", "A label such as Sr1 counts that element's sites, in the structure's order.", "The formation energy is relative to fcc Sr (ferromagnetic in r²SCAN, unlike the real metal; the moments lower that metal by about 8 meV per Sr atom), fcc Ir and diamond Si."], "caution": "Some of these results are doubtful; see the notes after them.", "values": {"formation_energy_eV_per_atom": -0.734, "energy_above_hull_meV_per_atom": 0, "cohesive_energy_eV_per_atom": 6.53, "band_gap_eV": 0.0, "states_at_fermi_level_per_eV_per_atom": 0.37, "unenhanced_sommerfeld_coefficient_mJ_per_K2_per_mol_of_atoms": 0.87, "density_g_per_cm3": 13.91, "volume_Å3_per_atom": 15.23, "magnetic_order": "none", "formation_energy_with_spin_orbit_eV_per_atom": -0.709, "band_gap_with_spin_orbit_eV": 0.0, "states_at_fermi_level_with_spin_orbit_per_eV_per_atom": 0.4, "dimensions_of_bonding": 3, "is_polar": false, "nearest_neighbours_Å": {"Ir–Si": 2.28, "Sr–Si": 3.06}, "neighbours": {"Sr1": "6 Si at 3.11 Å and 12 Ir (6 at 3.19, 3 at 3.34 and 3 at 3.43 Å)", "Sr2": "6 Si at 3.06 Å and 9 Ir (6 at 3.16 and 3 at 3.35 Å)", "Ir1 and Ir3": "4 Si at 2.41 to 2.52 Å, 5 Ir at 2.73 to 2.96 Å and 3 Sr at 3.16 to 3.43 Å", "Ir2": "4 Si (1 at 2.28, 1 at 2.35 and 2 at 2.48 Å), 7 Ir at 2.73 to 2.90 Å and 1 Sr at 3.34 Å", "Ir4": "5 Si (1 at 2.38, 2 at 2.67 and 2 at 2.75 Å) and 7 Ir at 2.85 to 2.96 Å", "Si1": "9 Ir (3 at 2.28 and 6 at 2.75 Å)", "Si2": "7 Ir at 2.35 to 2.67 Å and 2 Sr at 3.06 Å", "Si3": "7 Ir at 2.38 to 2.52 Å and 2 Sr at 3.11 Å"}, "shortest_distances_of_other_pairs_Å": {"Si–Si": 3.53, "Sr–Sr": 3.92}, "lowest_mixture_of_other_formulas": [{"formula": "SrIr3Si2", "space_group": "Imma", "share_of_atoms": 0.571, "formation_energy_eV_per_atom": -0.841, "structure_is_by_analogy": true}, {"formula": "Ir3Si2", "space_group": "P-3m1", "share_of_atoms": 0.357, "formation_energy_eV_per_atom": -0.68, "structure_is_by_analogy": true}, {"formula": "Ir", "share_of_atoms": 0.071}], "energy_above_that_mixture_meV_per_atom": -10}, "structure": {"cell": {"a": 9.708, "c": 3.919}, "sites": [["Sr", "1a", 0, 0, 0], ["Sr", "1d", "1/3", "2/3", 0.5], ["Ir", "3j", 0.1017, 0.3935, 0], ["Ir", "3j", 0.3962, 0.2169, 0], ["Ir", "3k", 0.0526, 0.771, 0.5], ["Ir", "3k", 0.5375, 0.1046, 0.5], ["Si", "1e", "2/3", "1/3", 0], ["Si", "3j", 0.0736, 0.6262, 0], ["Si", "3k", 0.2669, 0.043, 0.5]], "relaxed_in": "r²SCAN", "before_relaxation": {"source": "a calculated one from the Alexandria database", "space_group": "P-6", "cell": {"a": 9.783, "c": 3.937}, "sites": [["Sr", "1a", 0, 0, 0], ["Sr", "1d", "1/3", "2/3", 0.5], ["Ir", "3j", 0.1021, 0.3935, 0], ["Ir", "3j", 0.3959, 0.2169, 0], ["Ir", "3k", 0.0526, 0.7712, 0.5], ["Ir", "3k", 0.5372, 0.1039, 0.5], ["Si", "1e", "2/3", "1/3", 0], ["Si", "3j", 0.0736, 0.6254, 0], ["Si", "3k", 0.2663, 0.0435, 0.5]]}}, "notes_on_the_results": {"notes": ["Another structure of this formula, one built by analogy with a form of Dy₂Ir₁₂Si₇, in space group P-3, lies 2 meV per atom below the crystal, which counts as a tie, and has nearly the same volume.", "The relaxed crystal is itself among the listed phases, one from Alexandria.", "No lower state came from starting with parallel or opposed spins."]}, "run_times": {"relaxation_and_ground_state": ["The learned potential PET-MAD, first guess at the structure, which DFT may not use (21 atoms): 15 s on 4 vCPUs (AMD EPYC).", "Our DFT code, r²SCAN single point, 3 runs (21 atoms): from 20 s (144 k-points, light settings) to 34 s (54 k-points, spin-polarised) on 4 vCPUs (AMD EPYC), summing to 78 s.", "Our DFT code, r²SCAN single point, 9 runs: from 15 s (21 atoms, 144 k-points, spin-polarised, light settings) to 1.7 min (42 atoms, 80 k-points, spin-polarised, light settings) on 16 vCPUs, summing to 6.3 min.", "Our DFT code, r²SCAN relaxation (21 atoms, 160 k-points, 7 steps): 20 s on 16 vCPUs (AMD EPYC).", "Our DFT code, r²SCAN single point with band energies (21 atoms, 160 k-points, bands at 113 k-points): 37 s on 16 vCPUs (AMD EPYC).", "Our DFT code, r²SCAN single point with density of states (21 atoms, 72 k-points, 576-point k-mesh for the density of states): 22 s on 16 vCPUs (AMD EPYC).", "Our DFT code, r²SCAN+SOC single point with density of states (21 atoms, 72 k-points, 576-point k-mesh for the density of states): 72 s on 16 vCPUs (AMD EPYC).", "Together these used 2.5 vCPU-hours."]}}